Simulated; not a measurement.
{"series": "The ions of CrOₙF2, in the gas", "what_changes": "the number of O ligands, n", "about": "These values are gathered from the members' own records, and the series may have further members that aren't given here. A pair of members is compared in the methods that have both. The methods disagree on it if two put it in opposite orders, each by more than any stated margin, and it's otherwise too close to tell if one is within that margin. Signs are counted likewise. A percentage is null where the mean size is within the margin. Agreement between methods doesn't show that they're right.", "quantities": [{"quantity": "the vertical ionisation energy, in eV", "methods_and_checks": ["Single points in PySCF, in a triple-zeta basis with diffuse functions (quadruple zeta for CCSD(T)), on ωB97X-D3(BJ) structures, with a shared spin–orbit shift and, unless the value is vertical, zero-point energy. A member may never have been made. The check that follows covers only the members that are marked as within it. On 24 measured vertical ionisation energies of transition metals' compounds (d⁰ and d¹⁰ halides and oxides, metallocenes and two carbonyls), ωB97M-V is off by a mean of 0.22 eV (2.3%), which passes the limit of 5% that was set beforehand, as do its trends."], "members": [{"member": "CrF2", "ωB97M-V": 10.07, "PBE0-D3(BJ)": 10.09, "r²SCAN-D4": 9.91, "B2GP-PLYP-D3(BJ)": 10.13, "CCSD(T)": 10.16}, {"member": "CrOF2", "note": "In the reference determinant of CCSD(T), CrOF2⁺ at the neutral's structure is a mixture of spins (⟨S²⟩ is 1.31, against 0.75 for a pure doublet), which makes CCSD(T) and B2GP-PLYP-D3(BJ) less sure. In the reference determinant of B2GP-PLYP-D3(BJ), CrOF2 is a mixture of spins (⟨S²⟩ is 2.41, against 2.00 for a pure triplet), which makes B2GP-PLYP-D3(BJ) less sure.", "ωB97M-V": 11.77, "PBE0-D3(BJ)": 11.73, "r²SCAN-D4": 11.2, "B2GP-PLYP-D3(BJ)": 12.14, "CCSD(T)": 11.75}, {"member": "CrO2F2", "note": "ωB97M-V is 0.39 eV from CCSD(T) for this value, so the main value is unsure. The double hybrid lies 1.99 eV outside the other functionals' range for this value. Either side may be wrong, as where one determinant describes a species badly. Its own record has more doubts.", "ωB97M-V": 12.87, "PBE0-D3(BJ)": 12.73, "r²SCAN-D4": 12.61, "B2GP-PLYP-D3(BJ)": 14.86, "CCSD(T)": 13.26}], "agreement": {"margin": 0.05, "all methods": {"on_each_member's_sign": {"agree": 3, "disagree": 0}, "on_each_pair's_order": {"agree": 3, "disagree": 0}}, "PBE0-D3(BJ) against ωB97M-V": {"on_each_member's_sign": {"agree": 3, "disagree": 0}, "on_each_pair's_order": {"agree": 3, "disagree": 0}, "mean_difference": -0.0533, "mean_absolute_difference_as_percent_of_the_mean_size": 0.6, "mean_absolute_difference_in_changes_between_members_as_percent_of_their_mean_size": 5.7}, "r²SCAN-D4 against ωB97M-V": {"on_each_member's_sign": {"agree": 3, "disagree": 0}, "on_each_pair's_order": {"agree": 3, "disagree": 0}, "mean_difference": -0.33, "mean_absolute_difference_as_percent_of_the_mean_size": 2.9, "mean_absolute_difference_in_changes_between_members_as_percent_of_their_mean_size": 14.6}, "B2GP-PLYP-D3(BJ) against ωB97M-V": {"on_each_member's_sign": {"agree": 3, "disagree": 0}, "on_each_pair's_order": {"agree": 3, "disagree": 0}, "mean_difference": 0.807, "mean_absolute_difference_as_percent_of_the_mean_size": 7.0, "mean_absolute_difference_in_changes_between_members_as_percent_of_their_mean_size": 68.9}, "CCSD(T) against ωB97M-V": {"on_each_member's_sign": {"agree": 3, "disagree": 0}, "on_each_pair's_order": {"agree": 3, "disagree": 0}, "mean_difference": 0.153, "mean_absolute_difference_as_percent_of_the_mean_size": 1.4, "mean_absolute_difference_in_changes_between_members_as_percent_of_their_mean_size": 14.6}}}, {"quantity": "the adiabatic ionisation energy, in eV", "methods_and_checks": ["Single points in PySCF, in a triple-zeta basis with diffuse functions (quadruple zeta for CCSD(T)), on ωB97X-D3(BJ) structures, with a shared spin–orbit shift and, unless the value is vertical, zero-point energy. A member may never have been made. Each ion has the lowest form that any start reached. Other isomers weren't searched for, and may lie lower. The check that follows covers only the members that are marked as within it. On 23 measured adiabatic ionisation energies of transition metals' compounds (small oxides, carbonyls, Cp compounds and three monofluorides), ωB97M-V is off by a mean of 0.22 eV (2.9%), which passes the limit of 5% that was set beforehand, as do its trends."], "members": [{"member": "CrF2", "ωB97M-V": 9.74, "PBE0-D3(BJ)": 9.75, "r²SCAN-D4": 9.64, "B2GP-PLYP-D3(BJ)": 9.81, "CCSD(T)": 9.82}, {"member": "CrOF2", "note": "In the reference determinant of B2GP-PLYP-D3(BJ), CrOF2 is a mixture of spins (⟨S²⟩ is 2.41, against 2.00 for a pure triplet), which makes B2GP-PLYP-D3(BJ) less sure. In the reference determinant of CCSD(T), CrOF2⁺ is a mixture of spins (⟨S²⟩ is 1.07, against 0.75 for a pure doublet), which makes CCSD(T) less sure.", "ωB97M-V": 11.35, "PBE0-D3(BJ)": 11.29, "r²SCAN-D4": 10.74, "B2GP-PLYP-D3(BJ)": 10.31, "CCSD(T)": 11.21}, {"member": "CrO2F2", "note": "ωB97M-V is 0.37 eV from CCSD(T) for this value, so the main value is unsure. The double hybrid lies 2.43 eV outside the other functionals' range for this value. Either side may be wrong, as where one determinant describes a species badly. Its own record has more doubts.", "ωB97M-V": 12.44, "PBE0-D3(BJ)": 12.29, "r²SCAN-D4": 12.18, "B2GP-PLYP-D3(BJ)": 14.87, "CCSD(T)": 12.81}], "agreement": {"margin": 0.05, "all methods": {"on_each_member's_sign": {"agree": 3, "disagree": 0}, "on_each_pair's_order": {"agree": 3, "disagree": 0}}, "PBE0-D3(BJ) against ωB97M-V": {"on_each_member's_sign": {"agree": 3, "disagree": 0}, "on_each_pair's_order": {"agree": 3, "disagree": 0}, "mean_difference": -0.0667, "mean_absolute_difference_as_percent_of_the_mean_size": 0.7, "mean_absolute_difference_in_changes_between_members_as_percent_of_their_mean_size": 5.9}, "r²SCAN-D4 against ωB97M-V": {"on_each_member's_sign": {"agree": 3, "disagree": 0}, "on_each_pair's_order": {"agree": 3, "disagree": 0}, "mean_difference": -0.323, "mean_absolute_difference_as_percent_of_the_mean_size": 2.9, "mean_absolute_difference_in_changes_between_members_as_percent_of_their_mean_size": 18.9}, "B2GP-PLYP-D3(BJ) against ωB97M-V": {"on_each_member's_sign": {"agree": 3, "disagree": 0}, "on_each_pair's_order": {"agree": 3, "disagree": 0}, "mean_difference": 0.487, "mean_absolute_difference_as_percent_of_the_mean_size": 10.6, "mean_absolute_difference_in_changes_between_members_as_percent_of_their_mean_size": 128.5}, "CCSD(T) against ωB97M-V": {"on_each_member's_sign": {"agree": 3, "disagree": 0}, "on_each_pair's_order": {"agree": 3, "disagree": 0}, "mean_difference": 0.103, "mean_absolute_difference_as_percent_of_the_mean_size": 1.8, "mean_absolute_difference_in_changes_between_members_as_percent_of_their_mean_size": 18.9}}}, {"quantity": "the adiabatic electron affinity, in eV", "methods_and_checks": ["Single points in PySCF, in a triple-zeta basis with diffuse functions (quadruple zeta for CCSD(T)), on ωB97X-D3(BJ) structures, with a shared spin–orbit shift and, unless the value is vertical, zero-point energy. A member may never have been made. Each ion has the lowest form that any start reached. Other isomers weren't searched for, and may lie lower. The check that follows covers only the members that are marked as within it. On 36 measured adiabatic electron affinities of transition metals' compounds (mostly oxides and carbonyls, with only two halides), ωB97M-V is off by a mean of 0.20 eV (9.8%), which passes the limit of 12% that was set beforehand, as do its trends."], "members": [{"member": "CrF2", "ωB97M-V": 1.53, "PBE0-D3(BJ)": 1.65, "r²SCAN-D4": 1.6, "B2GP-PLYP-D3(BJ)": 1.62, "CCSD(T)": 1.58}, {"member": "CrOF2", "note": "In the reference determinant of B2GP-PLYP-D3(BJ), CrOF2 is a mixture of spins (⟨S²⟩ is 2.41, against 2.00 for a pure triplet), which makes B2GP-PLYP-D3(BJ) less sure.", "ωB97M-V": 2.46, "PBE0-D3(BJ)": 2.35, "r²SCAN-D4": 2.03, "B2GP-PLYP-D3(BJ)": 2.59, "CCSD(T)": 2.21}, {"member": "CrO2F2", "note": "ωB97M-V is 0.54 eV from CCSD(T) for this value, so the main value is unsure. CCSD(T) is unsure, since its triples move it by 0.82 eV for this value. Its own record has more doubts.", "ωB97M-V": 3.85, "PBE0-D3(BJ)": 3.66, "r²SCAN-D4": 3.15, "B2GP-PLYP-D3(BJ)": 1.84, "CCSD(T)": 3.31}], "agreement": {"margin": 0.05, "all methods": {"on_each_member's_sign": {"agree": 3, "disagree": 0}, "on_each_pair's_order": {"agree": 2, "disagree": 1}}, "PBE0-D3(BJ) against ωB97M-V": {"on_each_member's_sign": {"agree": 3, "disagree": 0}, "on_each_pair's_order": {"agree": 3, "disagree": 0}, "mean_difference": -0.06, "mean_absolute_difference_as_percent_of_the_mean_size": 5.4, "mean_absolute_difference_in_changes_between_members_as_percent_of_their_mean_size": 13.4}, "r²SCAN-D4 against ωB97M-V": {"on_each_member's_sign": {"agree": 3, "disagree": 0}, "on_each_pair's_order": {"agree": 3, "disagree": 0}, "mean_difference": -0.353, "mean_absolute_difference_as_percent_of_the_mean_size": 15.3, "mean_absolute_difference_in_changes_between_members_as_percent_of_their_mean_size": 33.2}, "B2GP-PLYP-D3(BJ) against ωB97M-V": {"on_each_member's_sign": {"agree": 3, "disagree": 0}, "on_each_pair's_order": {"agree": 2, "disagree": 1}, "mean_difference": -0.597, "mean_absolute_difference_as_percent_of_the_mean_size": 28.4, "mean_absolute_difference_in_changes_between_members_as_percent_of_their_mean_size": 92.2}, "CCSD(T) against ωB97M-V": {"on_each_member's_sign": {"agree": 3, "disagree": 0}, "on_each_pair's_order": {"agree": 3, "disagree": 0}, "mean_difference": -0.247, "mean_absolute_difference_as_percent_of_the_mean_size": 10.7, "mean_absolute_difference_in_changes_between_members_as_percent_of_their_mean_size": 25.4}}}, {"quantity": "the peak of the total cross section for ionisation by electrons, in Å²", "methods_and_checks": ["The binary-encounter-Bethe (BEB) model, on PySCF's Hartree–Fock orbitals with its threshold moved to DFT's ionisation energy, or on G₀W₀'s levels from ωB97X-D3(BJ). Both have core potentials beyond Ne. On 1 measured peak cross section of a transition metal's compound, BEB on Hartree–Fock's levels is off by 0.30 Å² (2.0%), but that is too few to judge."], "members": [{"member": "CrF2", "BEB on Hartree–Fock's levels": 5.16, "BEB on G₀W₀'s levels": 6.32}, {"member": "CrOF2", "note": "In the reference determinant of B2GP-PLYP-D3(BJ), CrOF2 is a mixture of spins (⟨S²⟩ is 2.41, against 2.00 for a pure triplet), which makes B2GP-PLYP-D3(BJ) less sure.", "BEB on Hartree–Fock's levels": 5.76, "BEB on G₀W₀'s levels": 7.1}, {"member": "CrO2F2", "BEB on Hartree–Fock's levels": 6.76, "BEB on G₀W₀'s levels": 8.21}], "agreement": {"BEB on G₀W₀'s levels against BEB on Hartree–Fock's levels": {"on_each_member's_sign": {"agree": 3, "disagree": 0}, "on_each_pair's_order": {"agree": 3, "disagree": 0}, "mean_difference": 1.32, "mean_absolute_difference_as_percent_of_the_mean_size": 22.3, "mean_absolute_difference_in_changes_between_members_as_percent_of_their_mean_size": 18.1}}}, {"quantity": "the mean static electronic polarisability, in Å³", "methods_and_checks": ["ωB97M-V without its VV10 term, in PySCF, with all electrons in x2c-TZVPPall and diffuse functions. The polarisability is the electronic part alone, from the dipole in small static fields. The check that follows covers only the members that are marked as within it. On 16 measured polarisabilities (of hydrides, halides, three metallocenes and OsO4), ωB97M-V is off by a mean of 0.31 Å³ (3.6%), which passes the limit of 6% that was set beforehand, as do its trends."], "members": [{"member": "CrF2", "ωB97M-V": 4.49}, {"member": "CrOF2", "note": "In the reference determinant of B2GP-PLYP-D3(BJ), CrOF2 is a mixture of spins (⟨S²⟩ is 2.41, against 2.00 for a pure triplet), which makes B2GP-PLYP-D3(BJ) less sure.", "ωB97M-V": 4.8}, {"member": "CrO2F2", "ωB97M-V": 5.68}]}]}